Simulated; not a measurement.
{"formula": "ScZrN", "space_group": "P3m1", "property": "optical response and colour of a metal", "method": {"name": "r²SCAN", "program": "dft", "known_error": "In our tests on 21 metals, its reflectance near 633 nm missed the measured one by 4 percentage points in the median, but by 19 to 28 in copper, TiN and AuAl₂, and in an earlier test by 38 in VN."}, "notes": ["The spectrum is that of independent particles, without local fields or spin–orbit coupling. The free electrons' damping isn't calculated, but taken as 0.1 eV. The transitions between bands are smeared by 0.1 eV, and their lifetimes, which would smooth peaks and dips, are left out.", "A reflectance is a flat surface's at normal incidence, and the colour is that of its mirror reflection in daylight. They and ε are means over polarisations. The film is free-standing and has that mean ε, and the sunlight is AM1.5G. The sphere is far smaller than the wavelength, and a value for a range is a mean over photon energy.", "These are the figures of the magnetic order that is given, and can change much with that order. The plasma energy and colour can be far off if the moments are false.", "The lowest plasmon is taken as the first energy at which ε₁ rises through zero with an ε₂ under 2, or under 5 if that zero is sharp. The strongest peak of energy loss can lie far higher. Over 8 eV ε₁ often grazes zero, so the plasmon can be many eV wide, and another zero could have counted. Its energy hasn't been tested against measurement.", "The remaining notes are on the crystal's structure and ground state.", "r²SCAN can give a metal moments that are too large, or that the real one lacks, and can choose the wrong order."], "values": {"unscreened_plasma_energy_of_free_electrons_eV": 2.83, "least_unscreened_plasma_energy_over_polarisations_eV": 1.82, "polarisation_of_plasmon_and_onset": "across c", "lowest_plasmon_eV": 14.46, "interband_onset_eV": null, "reflectance_percent": {"450 nm": 37, "550 nm": 44, "633 nm": 46, "650 nm": 46}, "permittivity_at_633_nm": {"ε1": 2.0, "ε2": 14}, "interband_ε2": {"0.5 eV": 16, "0.75 eV": 18, "1 eV": 21, "1.25 eV": 35, "1.5 eV": 13, "2 eV": 13, "3 eV": 8.4, "5 eV": 8.0}, "colour_CIELAB": {"L*": 72, "a*": -1, "b*": 8, "C*": 8}, "sunlight_absorbed_by_an_opaque_piece_percent": 53, "daylight_through_a_10_nm_film_percent": 36, "width_of_hyperbolic_range_eV": 0.0, "absorption_of_a_small_sphere_in_water_um2_per_um3": {"400 to 700 nm": 20, "700 to 1350 nm": 6.5}, "mean_interband_ε2_from_800_to_2500_nm": 22}, "structure": {"cell": {"a": 3.243, "c": 5.351}, "sites": [["Sc", "1a", 0, 0, 0], ["Zr", "1b", "1/3", "2/3", 0.4634], ["N", "1c", "2/3", "1/3", 0.2241]], "relaxed_in": "r²SCAN", "starting_structure": "a calculated one from the Alexandria database"}, "ground_state": {"method": "r²SCAN", "program": "dft", "energy_above_hull_meV_per_atom": 101, "magnetic_order": "ferromagnetic", "kind_of_order_is_decided_in_this_method": false}, "notes_on_the_results": {"notes": ["The free electrons' plasma energy is 2.83 eV (3.2 across c and 1.8 along c). The plasmon is given for light polarised across c, where the crystal conducts best. That polarisation's ε₁ first rises through zero at 0.58 eV, but with an ε₂ of 20 that is too damped to count as a plasmon. The lowest zero that is sharp, or has little loss, is the plasmon at 14.46 eV.", "Up to 8 eV, the mean ε₂ of the transitions between bands has local peaks of 40 at 1.2 eV and 8.8 at 4.8 eV. For light polarised across c, the ε₂ of the transitions between bands is already over 1 at 0.3 eV, the lowest energy that is looked at, so no onset is given. A clear window, in which it stays under 1 just above the plasmon, is looked for only where the plasmon lies under 5 eV.", "At 633 nm, by axis, ε is −0.28 + 14i across c and 6.6 + 12i along c. Depending on the polarisation, it reflects 48% across c and 40% along c, a contrast of 8 points.", "Between 0.5 and 5 eV, a small sphere of it in water absorbs with its most prominent peak at 3.88 eV, where its cross-section for each volume is 38 μm² per μm³ and ε is 1.5 + 6.4i for the polarisation that absorbs most. The sphere's plasmon needs ε₁ near −3.5 and a small ε₂.", "From 7.12 eV to 7.62 eV, ε₁ is negative for one polarisation and positive for another, and that is the widest of several such stretches. But to count as hyperbolic it has to be larger in size than ε₂ in both, and no such range is 0.05 eV wide. Within that stretch it comes nearest at 7.32 eV, where ε is −0.29 + 5.2i across c and 0.36 + 5.4i along c."]}, "run_times": {"this_property": ["r²SCAN single point with independent-particle optics (3 atoms, 5,200 k-points, 41 bands, k·p interpolation between the k-points, spin-polarised): 1.8 min on 4 vCPUs (AMD EPYC)."]}}